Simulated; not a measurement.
{"formula": "Y2Pd12As7", "space_group": "P-3", "property": "relaxed structure and formation energy", "method": {"name": "r²SCAN", "program": "dft", "known_error": "On compounds other than oxides and halides in our tests, it missed measured formation enthalpies by 0.06 eV per atom and volumes by 1.6% on average. Its competing phases and elements may have used any of our builds. Put on one zero, their energies agreed within 0.13 meV per atom in nine of ten, but about one magnetic run in fifty ended in another state."}, "notes": ["A learned potential took the relaxation's first steps, and DFT finished it. No distortion of lower symmetry was looked for, except any that an order of spins or orbitals brings, so the crystal may be unstable against one.", "The hull is built from a list of measured and predicted phases of these elements, in the same method. Most of those were relaxed by a learned potential and then loosely by DFT, which in a few left the potential's cell as it was.", "In our tests the cohesive energies of 22 transition metals missed by 0.4 eV per atom on average, and a compound carries its elements' errors in proportion.", "The states at the Fermi level are averaged over about 0.1 eV.", "A label such as Pd1 counts that element's sites, in the structure's order.", "The formation energy is relative to hcp Y (ferromagnetic in r²SCAN, unlike the real metal; the moments lower that metal by about 40 meV per Y atom), fcc Pd (ferromagnetic in r²SCAN, unlike the real metal; the moments lower that metal by about 10 meV per Pd atom) and black As (not its usual form)."], "structure": {"cell": {"a": 10.047, "c": 4.051}, "sites": [["Y", "2d", "1/3", "2/3", 0.2524], ["Pd", "6g", 0.0621, 0.4396, 0.7508], ["Pd", "6g", 0.1107, 0.2527, 0.271], ["As", "1a", 0, 0, 0], ["As", "6g", 0.1192, 0.7066, 0.7554]], "relaxed_in": "r²SCAN", "before_relaxation": {"source": "a calculated one from the Alexandria database", "space_group": "P-3", "cell": {"a": 10.13, "c": 4.078}, "sites": [["Y", "2d", "1/3", "2/3", 0.2517], ["Pd", "6g", 0.0619, 0.4399, 0.7528], ["Pd", "6g", 0.1117, 0.2541, 0.2694], ["As", "1a", 0, 0, 0], ["As", "6g", 0.1192, 0.7069, 0.7548]]}}, "values": {"formation_energy_eV_per_atom": -0.641, "energy_above_hull_meV_per_atom": 10, "cohesive_energy_eV_per_atom": 4.33, "band_gap_eV": 0.0, "states_at_fermi_level_per_eV_per_atom": 0.49, "unenhanced_sommerfeld_coefficient_mJ_per_K2_per_mol_of_atoms": 1.16, "density_g_per_cm3": 9.28, "volume_Å3_per_atom": 16.86, "magnetic_order": "none", "dimensions_of_bonding": 3, "is_polar": false, "nearest_neighbours_Å": {"Pd–As": 2.45, "Y–As": 3.12}, "neighbours": {"Y": "6 As (3 at 3.12 and 3 at 3.13 Å) and 12 Pd at 3.24 to 3.61 Å [YAs₆ trigonal prism]", "Pd1": "4 As at 2.45 to 2.65 Å, 5 Pd at 2.89 to 3.02 Å and 3 Y (1 at 3.24, 1 at 3.25 and 1 at 3.56 Å) [PdAs₄ tetrahedron, angles 101 to 114°]", "Pd2": "4 As at 2.46 to 2.71 Å, 7 Pd at 2.88 to 3.11 Å and 1 Y at 3.61 Å", "As1": "6 Pd at 2.46 Å [AsPd₆ octahedron, angles 78 to 102°]", "As2": "7 Pd at 2.45 to 2.71 Å and 2 Y at 3.12 and 3.13 Å"}, "lowest_mixture_of_other_formulas": [{"formula": "Pd7As3", "space_group": "R-3", "share_of_atoms": 0.476, "formation_energy_eV_per_atom": -0.376, "structure_is_by_analogy": true}, {"formula": "Pd5As2", "space_group": "P6_3", "share_of_atoms": 0.333, "formation_energy_eV_per_atom": -0.376, "structure_is_by_analogy": true}, {"formula": "YAs", "space_group": "Fm-3m", "share_of_atoms": 0.191, "formation_energy_eV_per_atom": -1.816, "structure_is_from": "the Materials Project"}], "energy_above_that_mixture_meV_per_atom": 10}, "notes_on_the_results": {"notes": ["Through its 6 As, Y shares faces with 2 Y, edges with 12 Pd, and corners with 18 Pd. Through its 4 As, Pd1 shares edges with 3 Y and 5 Pd, and corners with 2 Y and 14 Pd (Pd–As–Pd 101 to 141°). Through its 4 As, Pd2 shares edges with 1 Y and 5 Pd, and corners with 4 Y and 13 Pd (Pd–As–Pd 68 to 180°).", "Another structure of this formula, one built by analogy with a form of Y₂Ni₁₂As₇, in space group P-6, lies 8 meV per atom above the crystal.", "No lower state came from starting with parallel spins."]}, "run_times": {"relaxation_and_ground_state": ["The learned potential PET-MAD, first guess at the structure, which DFT may not use (21 atoms): 11 s on 4 vCPUs (AMD EPYC).", "r²SCAN single point, 2 runs (21 atoms): 36 s (84 k-points, light settings) and 61 s (36 k-points, spin-polarised) on 4 vCPUs (Intel Xeon).", "r²SCAN single point, 3 runs (21 atoms): from 17 s (84 k-points, spin-polarised, light settings) to 34 s (300 k-points) on 16 vCPUs (Intel Xeon), summing to 75 s.", "r²SCAN relaxation (21 atoms, 144 k-points, 6 steps): 44 s on 16 vCPUs (Intel Xeon).", "r²SCAN single point with band energies (21 atoms, 144 k-points, bands at 116 k-points): 35 s on 16 vCPUs (Intel Xeon).", "Together these used 48 vCPU-minutes."]}}